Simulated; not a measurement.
{"formula": "KCaMnBr6", "space_group": "P-31c", "property": "magnetic ground state among collinear orders", "method": {"name": "r²SCAN+U+rVV10 (U = 1.7 eV on Mn)", "program": "dft", "known_error": "On oxides and halides with a U in our tests, it told rightly whether a magnet has a net moment or is an antiferromagnet in 158 of 184, missed measured ordered moments by 0.3 μB on average, and gave an order to 10 of 11 that really have none. Its competing phases and elements may have used any of our builds. Put on one zero, their energies agreed within 0.13 meV per atom in nine of ten, but about one magnetic run in fifty ended in another state."}, "notes": ["The moments are spins alone, and a site's is that within a sphere whose radius is about 0.4 of its atom's shortest bond.", "The polarisation is averaged over about 0.1 eV."], "caution": "Some of these results are doubtful; see the notes after them.", "values": {"magnetic_order": "ferromagnetic", "kind_of_order_is_decided_in_this_method": false, "net_moment_μB_per_formula_unit": 4.0, "magnetisation_T": 0.16, "site_moments_μB": {"Mn": 4.17, "Br": -0.05}, "spin_polarisation_at_fermi_level_percent": 100, "whole_band_gap_of_the_insulating_spin_eV": 4.11, "list_of_orders": [{"order": "parallel spins", "energy_meV_per_magnetic_atom": 0}, {"order": "spins opposed in none of the Mn–Mn pairs at 7.12 Å and half at 7.89 Å", "energy_meV_per_magnetic_atom": 2.3}, {"order": "spins opposed in none of the Mn–Mn pairs at 7.12 Å and all at 7.89 Å", "energy_meV_per_magnetic_atom": 4.2}, {"order": "spins opposed in 2/3 of the Mn–Mn pairs at 7.12 Å and 2/3 at 7.89 Å", "energy_meV_per_magnetic_atom": 13.4}]}, "structure": {"cell": {"a": 7.124, "c": 13.462}, "sites": [["K", "2b", 0, 0, 0], ["Ca", "2c", "1/3", "2/3", 0.25], ["Mn", "2d", "2/3", "1/3", 0.25], ["Br", "12i", 0.0294, 0.3861, 0.6354]], "relaxed_in": "r²SCAN+U+rVV10 (U = 1.7 eV on Mn)", "starting_structure": "a calculated one from the Alexandria database"}, "ground_state": {"method": "r²SCAN+U+rVV10", "program": "dft", "energy_above_hull_meV_per_atom": 90}, "notes_on_the_results": {"notes": ["By their coarse meshes of k-points, the list's energies can be several meV off.", "The magnetic order is undecided, since the lowest states are too close to rank with confidence. One of them has opposed spins and no net moment, and the values are for another.", "This is the lowest state found from eight collinear starts. The list's distances and energies, per Mn, are from rougher runs with fewer k-points, on the structure relaxed from parallel spins. With the full k-points, and relaxed only where that promised a gain, the best other state lies 2.4 meV per Mn higher. The list leaves out further states, from +13.8 up.", "The Mn ions lie on a symmetry axis and, by a rough count from the net moment, may have their d level partly filled. Uniform strains that split it led to no clearly lower state, but no run started from a Jahn–Teller distortion that alternates from ion to ion. So r²SCAN+U+rVV10 could have missed a gap that needs such a distortion, or an order of the orbitals or charges.", "The electrons with a U may settle in several states, and this is the lowest that a search found in this cell.", "It is a half-metal, with its gap in the minority spin.", "The crystal comes out as a metal with its U, which suits insulators: a U favours moments, and an order of charges or orbitals that would open a gap can be missed."]}}